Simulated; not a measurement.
{"formula": "Tl5FeCl8", "space_group": "F-43m", "property": "effective masses", "method": {"name": "r²SCAN+U+rVV10 without spin–orbit coupling or phonons, as the bare bands' conductivity masses, averaged over each edge's carriers at 300 K", "program": "The DFT code and BoltzTraP2 26.3.1"}, "notes": ["The distance to the next band is the least at one k-point, among the states within 0.1 eV of the edge.", "The masses are averaged over magnetic domains.", "Spin–orbit coupling splits a degenerate valence top, and in our tests on nine cubic crystals made the holes' density-of-states mass 1.8 times lighter.", "The moments are held in their order, which a real crystal may have lost at 300 K. Another order, even of nearly the same energy, can halve or double a heavy mass.", "Values are capped at 50 mₑ. A heavier mass is only rough, and the interpolation's noise can make it far too light.", "These masses can depend strongly on the U, and with the same U two codes differed by a quarter in one of our tests. Real carriers in such a crystal may hop as small polarons, which are left out.", "The remaining notes are on the crystal's structure and ground state.", "In our tests on five chlorides and bromides, the gap in r²SCAN with a U was up to 1.5 eV too narrow.", "r²SCAN+U+rVV10 can choose the wrong magnetic order, or give one to a crystal that really has none."], "caution": "Some of these results are doubtful; see the notes after them.", "structure": {"cell": {"a": 12.46}, "sites": [["Tl", "4a", 0, 0, 0], ["Tl", "16e", 0.6225, 0.6225, 0.6225], ["Fe", "4c", 0.25, 0.25, 0.25], ["Cl", "16e", 0.3523, 0.3523, 0.3523], ["Cl", "16e", 0.8595, 0.8595, 0.8595]], "relaxed_in": "r²SCAN+U+rVV10 (U = 2.5 eV on Fe)", "starting_structure": "a calculated one from the Alexandria database"}, "values": {"electron_mass_mₑ": "over 50", "electron_density_of_states_mass_mₑ": 21, "effective_density_of_conduction_states_at_300_K_per_cm3": 2.5e+21, "distance_to_the_next_conduction_band_of_its_spin_eV": 0.0, "hole_mass_mₑ": 3.5, "hole_density_of_states_mass_mₑ": 8.4, "effective_density_of_valence_states_at_300_K_per_cm3": 6.1e+20, "distance_to_the_next_valence_band_of_its_spin_eV": 0.0}, "ground_state": {"method": "r²SCAN+U+rVV10", "program": "dft", "energy_above_hull_meV_per_atom": 87, "magnetic_order": "antiferromagnetic"}, "notes_on_the_results": {"notes": ["Electrons: 70 mₑ in all directions. Their density-of-states mass, with all bands and valleys, is 21.4 mₑ. At the edge's own wavevector, the next band of its spin lies 0.01 eV higher. Among the states within 0.1 eV of the edge, that vertical distance falls to zero.", "Two bands of one spin meet at the valence top, to within 5 meV.", "The magnetic cell is twice as large as the crystal's primitive cell. That folds the bands, so the next band can be the same one, brought from another wavevector.", "The remaining notes are on the crystal's structure and ground state.", "The spins lie 8.8 Å or more apart and hardly couple, so they would be paramagnetic at all but the lowest temperatures."], "on_the_method": {"known_error": "We have no test on magnets or on bands as narrow as its electrons' and holes', whose masses depend strongly on the functional and the U, and whose real carriers often hop as small polarons."}}, "run_times": {"this_property": ["r²SCAN+U+rVV10 single point with band energies, 7 runs (28 atoms, 54 k-points, spin-polarised): from 26 s (bands at 15 k-points) to 5.9 min (bands at 320 k-points) on 16 vCPUs, summing to 22 min.", "BoltzTraP2, band interpolation and Boltzmann transport (28 atoms, 22 bands, 455 irreducible k-points): 9 s on 4 vCPUs (AMD EPYC).", "Together these used 5.9 vCPU-hours."]}}